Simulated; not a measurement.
{"formula": "Zn2P2S7", "space_group": "C2", "property": "spin–orbit splittings at the band edges", "method": {"name": "r²SCAN with spin–orbit coupling", "program": "dft", "known_error": "In our tests on 11 semiconductors with no atom heavier than tellurium, r²SCAN's split-off energies were typically 5% under the measured ones (in Carrier and Wei, arXiv:cond-mat/0403409), while its gaps are usually too narrow, and its spin splittings have had only one test against measurement (Sakano et al., arXiv:1205.3005)."}, "notes": ["The bands, and so the gap, were made self-consistent with spin–orbit coupling, with no atom moved.", "Coordinates of k are in the reciprocal axes of the conventional cell.", "The remaining notes are on the crystal's structure and ground state.", "The gap in r²SCAN is typically 20 to 30% too narrow, by our tests."], "structure": {"cell": {"a": 10.647, "b": 5.617, "c": 8.294, "beta": 105.78}, "sites": [["Zn", "4c", 0.2048, 0, 0.6484], ["P", "4c", 0.0771, 0.9723, 0.2096], ["S", "2a", 0, 0.204, 0], ["S", "4c", 0.0525, 0.7617, 0.7252], ["S", "4c", 0.1356, 0.2301, 0.3968], ["S", "4c", 0.2201, 0.789, 0.1506]], "relaxed_in": "r²SCAN", "starting_structure": "a calculated one from the Open Quantum Materials Database"}, "values": {"r²SCAN_gap_without_the_coupling_eV": 2.66, "r²SCAN_gap_with_the_coupling_eV": 2.66, "valence_top_at": "near k = (0.59, 0.46, −0.53)", "conduction_bottom_at": "near k = (1, 0.01, −0.5)", "valence_spin_splitting_meV": 1, "valence_spin_splitting_coefficient_α_eV_Å": "under 0.05", "conduction_spin_splitting_meV": 0, "conduction_spin_splitting_coefficient_α_eV_Å": "under 0.05"}, "ground_state": {"method": "r²SCAN", "program": "dft", "energy_above_hull_meV_per_atom": 9, "magnetic_order": "none"}, "notes_on_the_results": {"notes": ["Without the coupling, neither edge is a threefold level that lies clear of the other bands, so no split-off energy is given.", "Spins at the valence edge: the band's two branches lie 1.0 meV apart. The edge lies 0.071 Å⁻¹ from the zone-boundary point k = (0.5, 0.5, −0.5), where time reversal makes them meet, and under 1 meV higher than the band there. Near that point they have no splitting that is linear in k, or one with a coefficient under 0.05 eV Å. The fit gives about 0.027, which is too small to be resolved here.", "Spins at the conduction edge: the band's two branches lie within 1 meV of each other. Near the zone-boundary point k = (1, 0, −0.5) they have no splitting that is linear in k, or one with a coefficient under 0.05 eV Å. The fit gives about 0.034, which is too small to be resolved here."]}, "run_times": {"this_property": ["r²SCAN+SOC single point with band energies (11 atoms, 48 k-points, with a search for the band edges over many further k-points): 29 s on 16 vCPUs (AMD EPYC)."]}}